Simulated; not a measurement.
{"formula": "CaMg4In2", "space_group": "P4_2/mnm", "property": "orbital make-up of the electronic states", "method": {"name": "r²SCAN, with Löwdin's projections of the states", "program": "our DFT code", "known_error": "In our tests on 61 crystals, our DFT code and VASP agreed within 0.05 eV on a centre and 1 point on a share nine times in ten, but another choice of orbitals often changes a share by 10 to 60% of itself, and typically moves a centre by 0.1 eV, or by 0.3 for an early metal's d and 0.7 for a metal's p."}, "notes": ["Our DFT code projects the states on free atoms' orbitals, made orthogonal by Löwdin's method, and our own script averages over energy, so counts and shares are approximate.", "A shell's centre is the mean energy of the middle 80% of its filled states, over all its element's atoms, and its marks are the means around their 10% and 90% points. Its count includes its share of the bonds, so a formally empty shell has one too.", "Energies are from the Fermi level, and states are counted down to −17 eV. A shell may have gaps between its marks, so its centre is a mean and needn't be a level. Weight in a distant band can pull a mark far out, and the centre too.", "Densities of states are of both spins, and are converged to about 5%, except beside narrow peaks and in dips. Those at the Fermi level are averaged over about 0.1 eV, so beside a steep edge they take in its tail.", "The rest of the states lies in shells that aren't named, such as most elements' outer s, or in no orbital, as between the atoms. Most metals' empty p shells aren't projected on, so their neighbours' counts and shares take in part of that weight.", "The empty d shell of Ca is projected on for the shares, and not for the counts.", "The d shell of Ca is wide enough to take in part of the neighbours' states, so its weight at the Fermi level can be too high.", "These states are calculated without spin–orbit coupling, which would split In 5p."], "values": {"filled_shells": {"In 5s": {"electrons_per_atom": 1.6, "centre_eV": -5.75, "lower_mark_eV": -7.2, "upper_mark_eV": -2.3}, "In 5p": {"electrons_per_atom": 3.8, "centre_eV": -1.96, "lower_mark_eV": -4.1, "upper_mark_eV": -0.4}}, "states_at_the_fermi_level_per_eV_per_atom": 0.38, "mean_states_per_eV_per_atom_in_ranges_from_the_fermi_level": {"−1.5 to 0 eV": 0.43, "−0.3 to 0 eV": 0.4, "0 to 0.3 eV": 0.4, "0 to 1.5 eV": 0.37}, "shares_at_the_fermi_level_percent": {"In 5p": 50, "Ca 3d": 14, "In 5s": 4, "the rest": 32}, "states_at_the_fermi_level_per_eV_per_atom_of_its_element": {"Ca 3d": 0.38, "In 5s": 0.048, "In 5p": 0.68}}, "structure": {"cell": {"a": 8.598, "c": 4.764}, "sites": [["Ca", "2a", 0, 0, 0], ["Mg", "8i", 0.1508, 0.5995, 0], ["In", "4f", 0.2858, 0.2858, 0]], "relaxed_in": "r²SCAN", "starting_structure": "a calculated one from the Alexandria database"}, "ground_state": {"method": "r²SCAN", "program": "our DFT code", "energy_above_hull_meV_per_atom": 22, "magnetic_order": "none"}, "notes_on_the_results": {"notes": ["Within 1.5 eV of the Fermi level the density of states, per eV and atom and averaged over about 0.1 eV, is highest (0.56) at −0.55 eV. Within 1.5 eV of the Fermi level it is lowest (0.30) at +1.35 eV."]}, "run_times": {"this_property": ["Our DFT code, r²SCAN single point with density of states, 2 runs (14 atoms, 128 k-points, 896-point k-mesh for the density of states): 26 to 29 s each on 16 vCPUs (AMD EPYC).", "Of these, the runs added for the analysis of the shells (methods run: r²SCAN) used 7.7 vCPU-minutes.", "Of these, the runs added for the analysis of the Fermi level (methods run: r²SCAN) used 6.9 vCPU-minutes.", "A calculation may also rest on runs that weren't added for it."]}}